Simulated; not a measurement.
{"formula": "Sr2Au6GeSi", "space_group": "Pmmn", "property": "electric field gradients and quadrupole couplings", "method": {"name": "r²SCAN", "program": "dft", "known_error": "These runs use's own PAW data, which differ from the ground state's."}, "notes": ["The gradients are for atoms at rest. Vzz is the tensor's principal value of largest size. A coupling is the size of eQVzz/h, for the isotope's tabulated quadrupole moment Q (Stone, IAEA, INDC(NDS)-0833, 2021). A site's number counts its element's sites in the structure's order.", "Spin–orbit coupling is left out, which can move the gradients at and beside Au. In our tests it moved some heavy elements' by next to nothing, and Bi's in Bi₂Se₃ by over half."], "caution": "Some of these results are doubtful; see the notes after them.", "values": {"sites": {"Sr": {"Vzz_1e21_V_per_m2": -2.51, "asymmetry": 0.18, "isotope": "87Sr", "quadrupole_coupling_size_MHz": 18.5, "highest_NQR_line_MHz": 3.08}, "Au1": {"Vzz_1e21_V_per_m2": -32.9, "asymmetry": 0.51, "Vzz_axis": "at 17° to its shortest bond (to Si)", "isotope": "197Au", "quadrupole_coupling_size_MHz": 435, "highest_NQR_line_MHz": 226}, "Au2": {"Vzz_1e21_V_per_m2": -25.1, "asymmetry": 0.41, "Vzz_axis": "towards a neighbouring Si", "isotope": "197Au", "quadrupole_coupling_size_MHz": 332, "highest_NQR_line_MHz": 171}, "Au3": {"Vzz_1e21_V_per_m2": -26.7, "asymmetry": 0.48, "Vzz_axis": "towards a neighbouring Ge", "isotope": "197Au", "quadrupole_coupling_size_MHz": 353, "highest_NQR_line_MHz": 183}, "Ge": {"Vzz_1e21_V_per_m2": 3.85, "asymmetry": 0.73, "isotope": "73Ge", "quadrupole_coupling_size_MHz": 18.2, "highest_NQR_line_MHz": 2.9}, "Si": {"Vzz_1e21_V_per_m2": 1.17, "asymmetry": 0.31}}}, "structure": {"origin_choice": 2, "cell": {"a": 6.942, "b": 9.17, "c": 7.06}, "sites": [["Sr", "4e", 0.25, 0.5102, 0.2379], ["Au", "4e", 0.25, 0.5002, 0.7358], ["Au", "4f", 0.0511, 0.25, 0.5575], ["Au", "4f", 0.5471, 0.25, 0.092], ["Ge", "2a", 0.25, 0.25, 0.8975], ["Si", "2b", 0.25, 0.75, 0.6002]], "relaxed_in": "r²SCAN", "starting_structure": "a calculated one from the Alexandria database"}, "ground_state": {"method": "r²SCAN", "program": "dft", "energy_above_hull_meV_per_atom": 33, "magnetic_order": "none"}, "notes_on_the_results": {"notes": ["By Löwdin's projections in the DFT code, Au1's d orbitals hold 9.67 electrons, and dxy + dx²−y² − (dxz + dyz)/2 − dz² is +0.12, with z along the axis of Vzz; Au2's d orbitals hold 9.66 electrons, and dxy + dx²−y² − (dxz + dyz)/2 − dz² is +0.12, with z along the axis of Vzz; Au3's d orbitals hold 9.66 electrons, and dxy + dx²−y² − (dxz + dyz)/2 − dz² is +0.11, with z along the axis of Vzz. These counts move charge from anions to cations, so they compare only between sites with like neighbours, and to about 0.03 electron. A positive imbalance makes Vzz more positive, but uneven p orbitals, which aren't counted, often outweigh it.", "The gradient at Au1, Au2 and Au3 is less sure than the known error says. Those of linear gold(I) were 11 to 38% too small, and those of square-planar gold(III) up to 1.9 mm/s off, most of all where the measured one is near zero.", "At Sr, Ge and Si, a coarser mesh of k-points may change the gradient by up to a quarter, or by 0.04 × 10²¹ V/m² where it is small."]}, "run_times": {"this_property": ["r²SCAN single point with electric field gradients (20 atoms, 420 k-points): 1.9 min on 4 vCPUs (Intel Xeon).", "r²SCAN single point with electric field gradients on a coarser k-mesh as a check (20 atoms, 200 k-points): 65 s on 4 vCPUs (Intel Xeon).", "r²SCAN single point (20 atoms, 200 k-points): 36 s on 16 vCPUs (Intel Xeon).", "Together these used 21 vCPU-minutes."]}}